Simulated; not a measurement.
{"property": "capture of carriers at a defect's level", "host": "monoclinic HfO₂", "formula": "HfO2", "space_group": "P2_1/c", "defect": "Nb on a site of Hf next to an interstitial N", "symbol": "Nb_Hf–N_i", "level": "(+2/+1)", "method": "Every value is calculated by DFT, and not measured, in our plane-wave PAW DFT code. Each is under its method's name: the screened hybrid HSE06; DD-r²SCAN, which is r²SCAN with a share of 1/ε∞ = 0.22 of unscreened exact exchange; the middle-range hybrid HISS; or plain r²SCAN, whose gap is too narrow. The cell has 144 sites, on r²SCAN's lattice, with one mean-value k-point and smooth cutoffs centred on 510 eV (HSE06 and HISS) and 540 eV (DD-r²SCAN and r²SCAN). Each charge's start came from a search of many sites, shapes and spins in r²SCAN and HSE06, on an earlier build. HSE06 relaxed those starts. To find two states that a downhill path joins, one charge's structure is then given the other charge and relaxed. Each method relaxed both states at those spins, and followed each along the line through the minima, with closed shells kept unpolarised. Lower electronic states were searched for at both minima's structures, and not at the other points. The points take a looser SCF tolerance than the default, which moved a test's energy by under 0.2 meV. Where the carrier leaves its orbital on the defect, the difference of the two curves is extended as a straight line. Levels have Kumagai and Oba's correction (Phys. Rev. B 89, 195205), and count from that method's own band edges. The ions beyond the cell are added, as a second vibration that a point charge displaces, to the relaxation energies, Huang–Rhys factors, light, barriers and cross-sections. Cross-sections follow Alkauskas, Yan and Van de Walle (Phys. Rev. B 90, 075202), on each method's anharmonic curves. All take HSE06's electron–phonon coupling with the bands within 26 meV of the edge, uncorrected for the cell's charge, and a point charge's Sommerfeld factor at HSE06's harmonic mean mass. That analysis is by our own code. There is no spin–orbit coupling, dispersion term, vibrational entropy or narrowing of the gap by vibrations.", "lab_check": {"result": "This kind missed most of the marks that were set before it was compared with measurements. Only its levels passed. The figures are HSE06's, mostly for Si, Ge and GaN, and no gate oxide or silicon nitride was checked.", "levels": "Passed in HSE06 and DD-r²SCAN, and missed in the other two. 55 of 57 were found, and missed by 0.13 eV on average (10% of the gap), and by up to 0.67. DD-r²SCAN's missed by 0.13, HISS's by 0.18 and r²SCAN's by 0.28. Differences within a host missed by 0.14 eV, which is 90% of their mean size, though those over 0.2 eV had the right sign in 93% of pairs. The only three in oxides (Ga₂O₃ and ZnO) were all about 0.4 eV too shallow (34 to 71% of their depth). HSE06's gaps of GaN and AlN are 8% too narrow, and the other hybrids' 5 to 16% too wide. Oxides' gaps may be further off.", "relaxation_energies": "Missed. 20 were too large by 0.17 eV on average (53% of the measured mean), as an offset and not a factor, and the other hybrids' were larger still. In GaN about 0.07 eV of that comes from how the measured ones are defined. Changes within a host were good to 28%, and those over 0.1 eV had the right sign in 96% of pairs. Ten phonon energies were 37% too low, largely as they leave out the ions beyond the cell.", "light": "Missed. All 16 energies were too low, by 0.45 eV on average (17%; DD-r²SCAN's missed by 12% and HISS's by 11%) and by up to 1.3 in ZnO, though changes over 0.2 eV within a host all had the right sign. Ten widths in GaN were within 11% on average, but their order was unreliable.", "cross_sections": "Missed badly. 30 of 44 got a value. The 16 that release under three times their relaxation energy were off by a median factor of 10, and by up to 10⁵. The other 14 were off by a median factor of about 6,000, and by up to 10¹⁰ or more, nearly all too low, as were all 7 at attractive centres.", "barriers": "Missed. The cross-sections' own had a value for only 11, which missed by 0.02 eV on average, or as much as their size. Of the 16 classical barriers on the curves, 8 were under 0.1 eV, and the rest were 0.12 to 2.3 eV. So a high barrier or a small cross-section here doesn't show that the real capture is slow."}, "known_error": "A random sample, of 69 levels of 25 defects, was repeated in HSE06 in a cell about twice as large, at one k-point. In gaps over 2 eV the levels moved by 0.3% of the gap on average, the relaxation energies by 1.5% of their mean and the barriers by 5% of theirs. In narrower gaps those were 1.3%, 7% and 27%, the last mostly in a few cases. Cross-sections typically moved under twofold, but at worst by over 10⁵ (in Ge). By the later, fuller set of those repeats, about one in nine distances between the minima, and one in seven Huang–Rhys factors, moved by 10% or more. Searching 26 crossings in all coordinates changed their barriers by about 20% of their mean, and lowered 5 by over 0.1 eV. In a small cell, VASP's HSE06 repeated 172 sums of the two relaxation energies to 0.3% of their mean in the wider gaps, and to 0.5% in the narrower. In one more it ended in another electronic state, and was 55% higher. A barrier that rests on an extended curve is rough. Searching 61 defects again, with three times the random moves, found a lower state at 7 of their 183 stable charges (4%).", "definitions": "Q is the mass-weighted distance along the straight line from the higher charge's minimum (x = 0) to the lower's (x = 1). A charge's relaxation energy is its energy at the other's structure above its own minimum. Its phonon energy is from the cell's curvature along Q about that minimum, and its Huang–Rhys factor counts the phonons in its relaxation. A barrier on the curves is the least classical energy at which the two states meet, with the carrier at its band's edge. Tunnelling or a crossing off the line can make a real activation energy far lower, and a repulsive centre's field adds to it. Marcus's is (released − λ)²/4λ, for the mean relaxation energy λ, where the two are within twofold. A capture is inverted if it releases more than the final charge's relaxation energy. Light's energies are vertical ones, between the level and that band's edge. They're given where they lie in the gap and both charges keep the carrier on the defect, and don't show that it glows. A width is at half height, for a Gaussian. It takes one vibration along the line for all those in the cell, and so is narrower than they would give wherever soft and stiff ones both take part. A cross-section is for direct capture by many phonons alone, into one final structure, and is the coefficient over √(3kT/m), with the density-of-states mass. It leaves out capture through excited or hydrogen-like states, other vibrations, Auger capture and light, so a real one can be far larger. The carrier is taken to be in its band, though many oxides trap holes by themselves. A host's atom between the sites, with an empty site beside it, has sometimes just swung aside by about 1 Å, with its bonds whole. A small v is a vacancy.", "notes_with_values_in_HSE06_unless_they_name_another_method": ["In this host HSE06 traps a hole with no defect, about 0.11 eV from its band's edge. So a defect binds one only by as much as its level is deeper than that.", "Some of these results are doubtful; see the notes after them."], "band_gap_eV": {"HSE06": 5.72, "DD-r²SCAN": 6.58, "HISS": 6.58, "r²SCAN": 4.59}, "level_above_valence_band_eV": {"HSE06": 3.42, "DD-r²SCAN": 3.77, "HISS": 3.78, "r²SCAN": 2.78}, "distance_between_the_minima_u½Å": {"HSE06": 1.7, "DD-r²SCAN": 1.7, "HISS": 1.71, "r²SCAN": 1.63}, "longest_move_of_an_atom_Å": {"HSE06": 0.1, "DD-r²SCAN": 0.1, "HISS": 0.11, "r²SCAN": 0.1}, "part_of_each_relaxation_energy_from_ions_beyond_the_cell_eV": 0.28, "states": [{"charge": 2, "net_spin_μB": 0, "structure_in_HSE06": "One N lies between the sites, with 2 O at 1.41 to 1.44 Å, 1 Nb at 2.05 Å and 1 Hf at 2.63 Å. One Nb lies on a 7-fold site of Hf, with 7 O at 2.01 to 2.17 Å and 1 N at 2.05 Å. Those two atoms are 2.05 Å apart.", "relaxation_energy_eV": {"HSE06": 0.92, "DD-r²SCAN": 0.96, "HISS": 1.0, "r²SCAN": 0.85}, "phonon_energy_meV": {"HSE06": 44, "DD-r²SCAN": 45, "HISS": 46, "r²SCAN": 43}, "Huang_Rhys_factor": {"HSE06": 18.0, "DD-r²SCAN": 18.0, "HISS": 19.0, "r²SCAN": 17.0}}, {"charge": 1, "net_spin_μB": 1, "structure_in_HSE06": "One N lies between the sites, with 2 O at 1.42 to 1.44 Å, 1 Nb at 2.07 Å and 1 Hf at 2.53 Å. One Nb lies on a 7-fold site of Hf, with 1 N at 2.07 Å and 7 O at 2.08 to 2.17 Å. Those two atoms are 2.07 Å apart.", "relaxation_energy_eV": {"HSE06": 0.92, "DD-r²SCAN": 0.96, "HISS": 1.0, "r²SCAN": 0.84}, "phonon_energy_meV": {"HSE06": 42, "DD-r²SCAN": 43, "HISS": 44, "r²SCAN": 41}, "Huang_Rhys_factor": {"HSE06": 18.0, "DD-r²SCAN": 19.0, "HISS": 20.0, "r²SCAN": 17.0}}], "electron_capture": {"reaction": "Nb_Hf–N_i(+2) + e⁻ → Nb_Hf–N_i(+1)", "centre": "attractive", "energy_released_eV": {"HSE06": 2.3, "DD-r²SCAN": 2.81, "HISS": 2.79, "r²SCAN": 1.8}, "barrier_rests_on_an_extended_curve_in": "r²SCAN", "Marcus's_barrier_eV": {"HSE06": 0.51, "DD-r²SCAN": 0.9, "HISS": 0.81, "r²SCAN": 0.27}, "emitted_light_eV": {"HSE06": 1.38, "DD-r²SCAN": 1.86, "HISS": 1.79, "r²SCAN": 0.96}, "its_width_at_0_K_eV": {"HSE06": 0.53, "DD-r²SCAN": 0.54, "HISS": 0.56, "r²SCAN": 0.51}, "absorbed_light_that_frees_the_carrier_eV": {"HSE06": 3.22, "DD-r²SCAN": 3.77, "HISS": 3.79, "r²SCAN": 2.66}, "doubts_on_the_cross_section": "An attractive centre often captures much faster through its hydrogen-like states.", "direct_multiphonon_cross_section_at_300_K_cm²": {"HSE06": 1.7e-17, "DD-r²SCAN": 1.9e-20, "HISS": 1.1e-19, "r²SCAN": 1.7e-15}, "its_range_among_the_hybrids_in_decades": 3.0, "in_HSE06": {"coupling_eV_per_u½Å": 0.069, "coupling_taken_at": "Nb_Hf–N_i(+1)", "Sommerfeld_factor_at_300_K": 21.0, "coefficient_at_300_K_cm³_per_s": 1.6e-10, "cross_section_cm²": {"150 K": 8.9e-18, "450 K": 5.8e-17}, "its_activation_energy_near_300_K_eV": 0.06}}, "hole_capture": {"reaction": "Nb_Hf–N_i(+1) + h⁺ → Nb_Hf–N_i(+2)", "centre": "repulsive", "energy_released_eV": {"HSE06": 3.42, "DD-r²SCAN": 3.77, "HISS": 3.78, "r²SCAN": 2.78}, "Marcus's_barrier_eV": {"HSE06": 1.7, "DD-r²SCAN": 2.06, "HISS": 1.94, "r²SCAN": 1.11}, "emitted_light_eV": {"HSE06": 2.5, "DD-r²SCAN": 2.81, "HISS": 2.79, "r²SCAN": 1.93}, "its_width_at_0_K_eV": {"HSE06": 0.53, "DD-r²SCAN": 0.54, "HISS": 0.55, "r²SCAN": 0.51}, "absorbed_light_that_frees_the_carrier_eV": {"HSE06": 4.34, "DD-r²SCAN": 4.72, "HISS": 4.78, "r²SCAN": 3.62}, "doubts_on_the_cross_section": "In HSE06 the capture releases over three times its relaxation energy, where one vibration gives far too little, and other routes usually take over.", "direct_multiphonon_cross_section_at_300_K_cm²": {"HSE06": "under 1e-24", "DD-r²SCAN": "under 1e-24", "HISS": "under 1e-24", "r²SCAN": "under 1e-24"}, "in_HSE06": {"coupling_eV_per_u½Å": 0.0045, "coupling_taken_at": "Nb_Hf–N_i(+2)", "Sommerfeld_factor_at_300_K": 0.0014}}, "agreement_between_methods": {"the_level_lies": {"in the gap's upper half": "HSE06, DD-r²SCAN, HISS and r²SCAN"}, "the_lower_barrier_on_the_curves_is": {"the electron's": "HSE06, DD-r²SCAN, HISS and r²SCAN"}, "the_electron's_capture_is": {"inverted": "HSE06, DD-r²SCAN, HISS and r²SCAN"}, "the_hole's_capture_is": {"inverted": "HSE06, DD-r²SCAN, HISS and r²SCAN"}, "range_of_λ_among_the_hybrids_as_percent_of_its_mean": 8}, "atoms_in_HSE06": {"orbital_that_takes_the_carrier": "By Löwdin's projections at x = 0.5 and one k-point, which can make like atoms differ, it has 75% on Nb1 (mostly d), and 1% on the half of the atoms that is furthest from the defect.", "bonds_and_near_distances_that_change_most_Å_from_+2_to_+1": ["O3–Nb1 2.013 → 2.134", "O5–Nb1 2.032 → 2.145", "Hf1–N1 2.627 → 2.527", "O5–Hf3 2.316 → 2.221", "O4–Nb1 2.022 → 2.110", "Hf2–O3 2.292 → 2.212"], "columns": "atom | place at x = 0, in Å from the defect's middle | move to x = 1, in Å | moments at x = 0 and 1, in μB | Bader charges likewise", "nearest_atoms": ["Nb1 | 0.87 -0.03 -0.55 | -0.06 0.02 0.00 | 0.00 0.78 | 2.83 2.45", "N1 | -0.87 0.03 0.55 | -0.05 -0.03 0.05 | 0.00 0.00 | -0.07 -0.11", "O1 | -0.67 1.36 0.10 | -0.05 -0.02 0.06 | 0.00 0.01 | -0.91 -0.93", "O2 | -1.07 -0.81 -0.60 | -0.09 -0.01 0.04 | 0.00 0.01 | -0.92 -0.94", "O3 | 2.25 1.13 -1.43 | 0.07 0.03 -0.07 | 0.00 0.03 | -1.34 -1.39", "O4 | 1.72 -1.47 -1.69 | 0.04 -0.03 -0.02 | 0.00 0.02 | -1.35 -1.38", "O5 | 1.38 -1.45 0.82 | 0.00 -0.05 0.07 | 0.00 0.03 | -1.34 -1.38", "O6 | 0.00 0.62 -2.32 | -0.01 0.01 -0.03 | 0.00 0.01 | -1.32 -1.33", "O7 | 1.70 1.04 1.07 | 0.01 0.02 0.03 | 0.00 0.02 | -1.36 -1.39", "O8 | -0.96 0.82 2.90 | 0.00 0.01 0.02 | 0.00 0.00 | -1.34 -1.34", "O9 | -1.53 -2.02 1.87 | -0.02 -0.04 0.03 | 0.00 0.00 | -1.34 -1.35", "Hf1 | -2.58 -0.37 2.49 | 0.02 0.00 -0.01 | 0.00 0.00 | 2.79 2.78", "O10 | -3.33 1.12 1.12 | -0.02 0.00 0.00 | 0.00 0.00 | -1.40 -1.40", "Hf2 | 3.36 -0.40 -2.72 | -0.02 0.01 0.02 | 0.00 0.01 | 2.77 2.77", "Hf3 | 0.23 -3.01 2.10 | 0.01 0.01 -0.01 | 0.00 0.00 | 2.77 2.77"]}, "curves_in_HSE06": {"columns": "x | Q in u½Å | the cell's energy in eV above its own minimum, of Nb_Hf–N_i(+2) | of Nb_Hf–N_i(+1). Brackets mark a point that the curve leaves out, as one charge's electrons are changing their state there or before it, and a dash one that wasn't obtained.", "points": ["-1.83 | -3.11 | 2.618 | –", "-1.37 | -2.33 | 1.415 | (3.436)", "-0.92 | -1.56 | 0.613 | 2.393", "-0.46 | -0.78 | 0.148 | 1.373", "0.00 | 0.00 | 0.000 | 0.636", "0.25 | 0.42 | 0.042 | 0.355", "0.50 | 0.85 | 0.164 | 0.156", "0.75 | 1.27 | 0.364 | 0.039", "1.00 | 1.70 | 0.638 | 0.000", "1.47 | 2.50 | 1.353 | 0.136", "2.00 | 3.39 | 2.422 | 0.595", "2.54 | 4.31 | 3.820 | 1.396", "3.11 | 5.28 | 5.608 | 2.597"]}, "host_crystal": {"primitive_cell_Å": ["5.1136 0.0000 -0.0068", "0.0000 5.1816 0.0000", "-0.8647 0.0000 5.2237"], "supercell_matrix": [[-1, 2, -1], [1, 2, 1], [2, -1, -1]], "nearest_image_Å": 12.4, "means_over_directions_in_r²SCAN": {"optical_permittivity": 4.55, "static_permittivity": 17.6, "mean_longitudinal_optical_phonon_meV": 83}, "masses_of_one_band_and_valley_in_HSE06": {"electron": {"density_of_states": 1.6, "harmonic_mean": 1.3}, "hole": {"density_of_states": 3.1, "harmonic_mean": 2.7}}}, "notes_on_the_results": {"notes_with_values_in_HSE06_unless_they_name_another_method": ["This Nb_Hf–N_i(+1) lies 1.08 eV above the lowest that was found at that charge, and so is metastable. The level between the two charges' lowest states is at 2.34 eV from the valence band's edge.", "Nb_Hf–N_i(+1) is never the lowest charge (a negative U), by at least 0.11 eV: +2 and 0 are equal at 2.23 eV from the valence band's edge."]}, "run_times": ["HSE06 relaxation and search for lower electronic states in our DFT code, 4 runs (145 atoms): 33 to 56 s each on one H100.", "HSE06 in our DFT code: both charges' relaxations, the points of both curves, and the searches for lower electronic states (145 atoms): 243 s on one H100.", "HSE06 relaxation of the perfect supercell, and band edges in the primitive cell, in our DFT code (144 atoms): 19 s on one H200.", "HSE06 electron–phonon couplings with the band edges in our DFT code (145 atoms): 151 s on one H100.", "DD-r²SCAN in our DFT code: both charges' relaxations, the points of both curves, and the searches for lower electronic states (145 atoms): 287 s on one H100.", "DD-r²SCAN relaxation of the perfect supercell, and band edges in the primitive cell, in our DFT code (144 atoms): 17 s on one H200.", "HISS in our DFT code: both charges' relaxations, the points of both curves, and the searches for lower electronic states (145 atoms): 345 s on one H100.", "HISS relaxation of the perfect supercell, and band edges in the primitive cell, in our DFT code (144 atoms): 49 s on one H200.", "r²SCAN in our DFT code: both charges' relaxations, the points of both curves, and the searches for lower electronic states (145 atoms): 1,151 s on 32 vCPUs (AMD EPYC 9755).", "r²SCAN relaxation of the perfect supercell, and band edges in the primitive cell, in our DFT code (144 atoms): 20 s on 32 vCPUs (AMD EPYC)."]}